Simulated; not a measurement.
{"formula": "VMnFe4Si2", "space_group": "R-3m", "property": "plasma frequency and Fermi velocity", "method": {"name": "r²SCAN", "program": "The DFT code and BoltzTraP2 26.3.1", "known_error": "In our tests on 28 metals, its plasma frequencies missed the measured ones by 13% in the median and were mostly too high, most of all in the magnets Fe and FeSn, at 1.7 and 2.6 times the measured."}, "notes": ["BoltzTraP2 interpolated the bands from 266 irreducible k-points. The sums over the Fermi surface are at 300 K, without spin–orbit coupling. The plasma frequency is Drude's, unscreened. All electrons are taken to have one mean free path λ, which isn't calculated. Correlations that make electrons heavier are left out.", "These are the figures of the magnetic order that is given, and can change much with that order.", "The remaining notes are on the crystal's structure and ground state.", "r²SCAN puts the magnetic metals Cr, Fe and Co too low in energy beside many of their compounds, so one that has been made can seem unstable, most of all where that element is among its competing phases.", "r²SCAN can give a metal moments that are too large, or that the real one lacks, and can choose the wrong order."], "values": {"plasma_frequency_eV": 1.94, "rms_fermi_velocity_1e5_m_per_s": 2.2, "resistivity_times_mean_free_path_1e-16_ohm_m2": 31.0, "lowest_plasma_frequency_eV": 1.25, "highest_plasma_frequency_eV": 2.21, "resistivity_times_mean_free_path_along_best_axis_1e-16_ohm_m2": 24.8, "resistivity_times_mean_free_path_along_worst_axis_1e-16_ohm_m2": 62.9, "spin_polarisation_of_current_percent": 100}, "structure": {"cell": {"a": 3.938, "c": 19.319}, "sites": [["V", "3a", 0, 0, 0], ["Mn", "3b", 0, 0, 0.5], ["Fe", "6c", 0, 0, 0.1216], ["Fe", "6c", 0, 0, 0.3731], ["Si", "6c", 0, 0, 0.2476]], "relaxed_in": "r²SCAN", "starting_structure": "a calculated one from the Materials Project"}, "ground_state": {"method": "r²SCAN", "program": "dft", "energy_above_hull_meV_per_atom": 41, "magnetic_order": "ferrimagnetic"}, "notes_on_the_results": {"notes": ["The plasma frequency is 2.21 eV in the ab plane and 1.25 along c, with a root mean square of 1.94.", "The resistivity times λ is 24.8 × 10⁻¹⁶ Ω m² in the ab plane and 62.9 along c, with a harmonic mean of 31.0.", "The mean plasma frequency is 1.94 eV for the majority spin and 0.01 eV for the minority spin, which add in squares. In these sums the two spins have 0.32 and 0.00 states per eV and atom. With one relaxation time, the current's spin polarisation is 100%, in favour of the majority spin."]}, "run_times": {"this_property": ["r²SCAN single point with band energies, 3 runs (8 atoms, 1,600 k-points, spin-polarised): from 19 s (bands at 98 k-points) to 22 s (bands at 320 k-points) on 16 vCPUs (AMD EPYC), summing to 60 s.", "BoltzTraP2, band interpolation and Boltzmann transport, 2 runs (8 atoms, 10 bands): 5 s (98 irreducible k-points) and 6 s (266 irreducible k-points) on 4 vCPUs (AMD EPYC).", "Together these used 17 vCPU-minutes."]}}